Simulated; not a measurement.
{"formula": "V4RuGa", "space_group": "P4/mmm", "property": "magnetic moments under pressure", "method": {"name": "r²SCAN, from cells of slightly less and more volume with the shape and atoms relaxed, at 0 K", "program": "dft", "known_error": "In our tests of r²SCAN on three strongly magnetic metals, the net moment's fall with pressure was within 12% of the measured one in two of them, but three times too small in YFe₂, and in 29 crystals whose d ln m/d ln V was 1 or more, another meta-GGA found no magnetic order in half, and typically differed by a factor of two in the rest."}, "notes": ["r²SCAN can give V, Cr or Mn moments that are too large, or that the real metal lacks, and may then make it far too soft. In one test, on ten metals in which a third or more of the atoms were of those elements and had at least 1 μB, three bulk moduli were 24 to 43% below the measured ones, and the rest within 18%.", "The remaining notes are on the crystal's structure and ground state.", "r²SCAN can give a metal moments that are too large, or that the real one lacks, and can choose the wrong order."], "values": {"log_moment_slope_with_log_volume": 2.43, "hydrostatic_bulk_modulus_GPa": 184}, "structure": {"cell": {"a": 3.02, "c": 8.971}, "sites": [["V", "2g", 0, 0, 0.3263], ["V", "2h", 0.5, 0.5, 0.1687], ["Ru", "1a", 0, 0, 0], ["Ga", "1d", 0.5, 0.5, 0.5]], "relaxed_in": "r²SCAN", "starting_structure": "a calculated one from the Open Quantum Materials Database"}, "ground_state": {"method": "r²SCAN", "program": "dft", "energy_above_hull_meV_per_atom": 74, "magnetic_order": "antiferromagnetic"}, "notes_on_the_results": {"notes": ["With 2% less and more volume (steps of 0.02 in ln V), and the shape and atoms relaxed, in the same magnetic order, the pressure changes by +3.84 and −3.50 GPa, which is a bulk modulus of 184 GPa. Each 1% of volume changes a by 0.28% and c by 0.45%.", "The integral of the spin density's size, which is 0.62 μB per atom, changes by −4.80% when squeezed and by +4.93% when stretched, so d ln m/d ln V is 2.43."]}, "run_times": {"this_property": ["r²SCAN relaxation in a fixed cell, 5 runs (6 atoms, 1,024 k-points, spin-polarised): from 8 s (1 step) to 1.8 min (4 steps) on 16 vCPUs, summing to 2.6 min."]}}